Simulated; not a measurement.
{"formula": "Ba4Bi2O", "space_group": "P2_1/m", "property": "Seebeck coefficient against doping and temperature", "of": {"carriers": "electrons"}, "method": {"name": "Boltzmann equation at a constant relaxation time, on HSE06's bands with spin–orbit coupling, as our own script fitted them to its levels and r²SCAN's", "program": "The DFT code and BoltzTraP2 26.3.1", "known_error": "In our tests on 16 doped crystals with gaps under 1 eV in r²SCAN, it missed 66 measured coefficients by 20 μV/K in the median, and nine in ten by under 70. Our checks add no k-points between the lines that a note describes, so a value can occasionally be off by several times what they show, above all where many bands cross near an edge, as in a supercell."}, "notes": ["Each mass is that of one parabolic band with as many electrons and the same conductivity or Seebeck coefficient. Those are of the electrons alone, and count the undoped crystal's own among them.", "The values without an axis are for grains of all orientations side by side. In so low a symmetry the axes are the conductivity's principal ones, which are found anew at each doping and temperature.", "While one sign of carrier conducts, the coefficient depends on how the relaxation time changes with energy, and not on its length. The second set of values has scattering in proportion to the density of states, which in doped crystals missed measurements by more, nearly always falling short, and sometimes had the wrong sign.", "Doping only moves the Fermi level in the static crystal's bands, which is crude at 10²¹ per cm³. Phonon drag and polarons are left out, and whether the crystal can be so doped or so heated isn't calculated.", "The remaining notes are on the crystal's structure and ground state.", "The ground state's two gaps alone don't show whether spin–orbit coupling has inverted the bands.", "Without spin–orbit coupling, the gap in r²SCAN+rVV10 of a compound of Pb, Bi or Po can be far wider than the real one, as it is in PbTe and Bi₂Te₃.", "With spin–orbit coupling a gap in r²SCAN+rVV10 is usually too narrow, unless the bands are inverted, so it needn't be nearer the real one than the gap without."], "caution": "Some of these results are doubtful; see the notes after them.", "structure": {"cell": {"a": 7.297, "b": 7.651, "c": 10.478, "beta": 111.38}, "sites": [["Ba", "2e", 0.0863, 0.25, 0.3512], ["Ba", "2e", 0.1312, 0.25, 0.9513], ["Ba", "4f", 0.4808, 0.5025, 0.731], ["Bi", "2e", 0.7009, 0.25, 0.0391], ["Bi", "2e", 0.8061, 0.25, 0.5858], ["O", "2e", 0.2983, 0.25, 0.2117]], "relaxed_in": "r²SCAN+rVV10", "starting_structure": "a calculated one from the Alexandria database"}, "values": {"net_doping_per_cm3": [1e+18, 1e+19, 1e+20, 1e+21], "seebeck_coefficient_microvolt_per_K": {"300 K": [-259, -105, -60, -14], "600 K": [-384, -210, -111, -37], "900 K": [-323, -298, -159, -59]}, "seebeck_coefficient_with_scattering_by_density_of_states_microvolt_per_K": {"300 K": [-202, -40, 27, 26], "600 K": [-292, -109, 14, 48], "900 K": [-316, -179, -23, 57]}, "seebeck_coefficient_by_axis_microvolt_per_K": {"best conducting": {"300 K": [-260, -107, -57, -8], "600 K": [-386, -212, -109, -22], "900 K": [-367, -298, -155, -40]}, "second": {"300 K": [-262, -107, -52, -20], "600 K": [-383, -206, -98, -45], "900 K": [-405, -291, -148, -69]}, "third": {"300 K": [-251, -92, -95, -21], "600 K": [-380, -215, -148, -54], "900 K": [-87, -314, -195, -82]}}, "conductivity_over_relaxation_time_1e18_per_ohm_m_s": {"300 K": [0.17, 1.3, 7.1, 22], "600 K": [0.12, 1.0, 6.1, 21], "900 K": [0.12, 0.69, 4.8, 19]}, "conductivity_over_relaxation_time_by_axis_1e18_per_ohm_m_s": {"best conducting": {"300 K": [0.22, 1.8, 10, 32], "600 K": [0.16, 1.4, 8.5, 28], "900 K": [0.16, 0.95, 6.6, 24]}, "second": {"300 K": [0.2, 1.6, 8.5, 20], "600 K": [0.14, 1.2, 7.0, 20], "900 K": [0.13, 0.81, 5.4, 19]}, "third": {"300 K": [0.076, 0.57, 2.9, 14], "600 K": [0.05, 0.43, 2.8, 14], "900 K": [0.075, 0.32, 2.4, 13]}}, "undoped_seebeck_coefficient_microvolt_per_K": {"300 K": -442, "600 K": -258, "900 K": -176}, "undoped_seebeck_coefficient_with_scattering_by_density_of_states_microvolt_per_K": {"300 K": -928, "600 K": -485, "900 K": -320}, "undoped_seebeck_coefficient_by_axis_microvolt_per_K": {"best conducting": {"300 K": -582, "600 K": -374, "900 K": -269}, "second": {"300 K": null, "600 K": -464, "900 K": -355}, "third": {"300 K": null, "600 K": 166, "900 K": 155}}, "undoped_conductivity_over_relaxation_time_1e18_per_ohm_m_s": {"300 K": 6.4e-06, "600 K": 0.0068, "900 K": 0.088}, "undoped_conductivity_over_relaxation_time_by_axis_1e18_per_ohm_m_s": {"best conducting": {"300 K": 8e-06, "600 K": 0.0083, "900 K": 0.11}, "second": {"300 K": 6.1e-06, "600 K": 0.0065, "900 K": 0.082}, "third": {"300 K": 5.1e-06, "600 K": 0.0054, "900 K": 0.074}}, "undoped_carriers_of_each_sign_per_cm3": {"300 K": 27000000000000.0, "600 K": 4.2e+16, "900 K": 8.4e+17}, "fermi_level_above_the_conduction_band_bottom_eV": {"300 K": [-0.01, 0.08, 0.25, 0.48], "600 K": [-0.1, 0.04, 0.22, 0.46], "900 K": [-0.2, -0.05, 0.16, 0.43]}, "conductivity_mass_in_electron_masses": {"300 K": [0.17, 0.21, 0.4, 1.3], "600 K": [0.24, 0.28, 0.46, 1.3], "900 K": [0.39, 0.41, 0.59, 1.5]}, "seebeck_mass_in_electron_masses": {"300 K": [0.16, 0.18, 0.44, 0.47], "600 K": [0.22, 0.24, 0.44, 0.61], "900 K": [0.32, 0.34, 0.48, 0.67]}, "highest_power_factor_over_relaxation_time_1e10_W_per_m_K2_s": {"300 K": 2.8, "600 K": 7.7, "900 K": 13}, "doping_at_that_power_factor_per_cm3": {"300 K": 2e+20, "600 K": 2e+20, "900 K": 2e+20}, "seebeck_coefficient_at_that_power_factor_microvolt_per_K": {"300 K": -54, "600 K": -98, "900 K": -134}, "with_a_coefficient_of_at_least_100_microvolt_per_K": {"highest_power_factor_over_relaxation_time_1e10_W_per_m_K2_s": {"300 K": 1.5, "600 K": 7.7}, "doping_at_that_power_factor_per_cm3": {"300 K": 5e+18, "600 K": 1e+20}, "seebeck_coefficient_at_that_power_factor_microvolt_per_K": {"300 K": -137, "600 K": -100}}, "gap_of_these_bands_eV": 0.61}, "ground_state": {"method": "r²SCAN+rVV10", "program": "dft", "energy_above_hull_meV_per_atom": 51, "magnetic_order": "none"}, "notes_on_the_results": {"notes": ["The bands are r²SCAN's, corrected by a fit to HSE06's own levels at 36 k-points. Near the edges the fit misses a point that is left out of it by about 6 meV, on average.", "The bands have a gap of 0.61 eV, against a gap of 0.62 eV in r²SCAN with spin–orbit coupling.", "Within 0.3 eV of their bottom, the conduction bands have minima at Γ (one valley) and at the zone-boundary point k = (0.5, 0, 0) (one valley, 0.23 eV higher). Here k is in the reciprocal axes of the conventional cell. Valleys with a barrier of under 15 meV between them count as one. Where two bands cross, the interpolation can make the crossing look like a valley.", "The sums count the calculated bands' states within 1.2 eV of the band edges, with BoltzTraP2's limit on the Fermi function's argument (fd._FD_XMAX) set to 60. For the second set, our script finds the mean squared velocity at each energy in bins of 0.005 meV, on up to eight randomly shifted k-meshes.", "BoltzTraP2 interpolated the bands from 429 k-points that symmetry leaves distinct, and misses further points near the edges by about 1 meV. The crystal's lattice planes lie up to 9.8 Å apart, so each k-point near a band edge was put on a line of 12 across the zone, at right angles to those planes. As a check, the sums were repeated with lines of half as many, and with a Fourier series that is smoother from one line to the next, each time with other random shifts. That changes the given tables of Seebeck coefficients and conductivities by 2% or less, with a coefficient's size taken as at least 86 μV/K and at most 500. Any that it changes by over 5%, or doesn't give, is null, as is an axis's coefficient wherever its conductivity is. So is any mass or power factor that rests on one, or itself changes by over 10%, or whose best doping isn't settled.", "The undoped crystal's own electrons and holes change the coefficient by 10 μV/K or more up to 10¹⁸ per cm³ at 900 K, and the second set's often at heavier doping and lower temperature too. Those values hang on the gap, and on giving electrons and holes the same relaxation time.", "The undoped values hang on the gap, and the coefficient above all on the assumption that electrons and holes have the same relaxation time. At 300 and 600 K they hold only for a perfect crystal, since a real one's defects can outnumber so few carriers.", "The highest power factor is sought among the dopings of 10¹⁷ to 10²¹ per cm³ that give the coefficient the carriers' own sign, and leave the Fermi level within 0.5 eV of the gap. At 300 and 600 K its coefficient is under 100 μV/K in size, so the carriers' own conduction of heat would leave a poor thermoelectric.", "The remaining notes are on the crystal's structure and ground state.", "The crystal lies 51 meV per atom above another structure of this formula, one from the Materials Project in space group I4mm."]}, "run_times": {"this_property": ["r²SCAN single point (14 atoms, 24 k-points): 16 s on 4 vCPUs (AMD EPYC).", "r²SCAN single point (14 atoms, 72 k-points): 11 s on 16 vCPUs (AMD EPYC).", "r²SCAN single point with band energies (14 atoms, 24 k-points, bands at 55 k-points): 12 s on 16 vCPUs (AMD EPYC).", "r²SCAN single point with band energies (14 atoms, 24 k-points, bands at 5 k-points): 13 s on 4 vCPUs (AMD EPYC).", "r²SCAN+SOC single point with band energies, 6 runs (14 atoms, 24 k-points): from 17 s (bands at 6 k-points) to 87 s (bands at 91 k-points) on 16 vCPUs (AMD EPYC), summing to 3.5 min.", "Gaussian-process model of a hybrid's correction to the bands, 3 runs: 1 to 2 s each on 4 vCPUs (AMD EPYC), summing to 5 s.", "HSE06+SOC single point with band energies, 3 runs (14 atoms, 12 k-points, light settings): from 64 s to 3.9 min (both of those: bands at 9 k-points) on 32 vCPUs, summing to 7.3 min.", "r²SCAN+SOC single point with band energies, 4 runs (14 atoms, 24 k-points): from 82 s (bands at 76 k-points) to 1.8 min (bands at 75 k-points) on 16 vCPUs (Intel Xeon), summing to 6.2 min.", "BoltzTraP2, band interpolation and Boltzmann transport, 3 runs (14 atoms, 12 bands): from 15 s to 24 s (both of those: 429 irreducible k-points) on 4 vCPUs (AMD EPYC), summing to 60 s.", "BoltzTraP2, band interpolation and search for valleys (14 atoms, 12 bands, 134 irreducible k-points): 8 s on 4 vCPUs (AMD EPYC).", "Together these used 6.7 vCPU-hours."]}}